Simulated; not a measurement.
{"formula": "AgI4", "space_group": "P1", "property": "orbital make-up of the electronic states", "method": {"name": "r²SCAN+rVV10, with Löwdin's projections of the states", "program": "our DFT code", "known_error": "In our tests on 61 crystals, our DFT code and VASP agreed within 0.05 eV on a centre and 1 point on a share nine times in ten, but another choice of orbitals often changes a share by 10 to 60% of itself, and typically moves a centre by 0.1 eV, or by 0.3 for an early metal's d and 0.7 for a metal's p."}, "notes": ["Our DFT code projects the states on free atoms' orbitals, made orthogonal by Löwdin's method, and our own script averages over energy, so counts and shares are approximate.", "A shell's centre is the mean energy of the middle 80% of its filled states, over all its element's atoms, and its marks are the means around their 10% and 90% points. Its count includes its share of the bonds, so a formally empty shell has one too.", "Energies are from the valence-band top, and states are counted down to −12 eV, or −17 for I 5p. A shell may have gaps between its marks, so its centre is a mean and needn't be a level. Weight in a distant band can pull a mark far out, and the centre too.", "The shares of the highest filled and the lowest empty state are means over any states that are degenerate with them. Those within 0.3 eV can differ, since a flatter band nearby can outweigh that state.", "The rest of the states lies in shells that aren't named, such as most elements' outer s, or in no orbital, as between the atoms. Most metals' empty p shells aren't projected on, so their neighbours' counts and shares take in part of that weight.", "These states are calculated without spin–orbit coupling, which would split I 5p.", "The remaining notes are on the crystal's structure and ground state.", "r²SCAN+rVV10 puts Cu's and Ag's filled d levels too high, so such a compound's gap is typically 1 to 2 eV too narrow, and can close.", "With spin–orbit coupling a gap in r²SCAN+rVV10 is usually too narrow, so it needn't be nearer the real one than the gap without."], "caution": "The crystal's structure or ground state is in some doubt; see the notes after the results.", "values": {"filled_shells": {"Ag 4d": {"electrons_per_atom": 9.9, "centre_eV": -3.02, "lower_mark_eV": -3.9, "upper_mark_eV": -1.3}, "I 5p": {"electrons_per_atom": 5.1, "centre_eV": -2.2, "lower_mark_eV": -4.5, "upper_mark_eV": -0.5}}, "shares_within_0.3_eV_of_the_valence_band_top_percent": {"I 5p": 87, "Ag 4d": 11, "the rest": 2}, "shares_within_0.3_eV_of_the_conduction_band_bottom_percent": {"I 5p": 92, "Ag 4d": 1, "the rest": 6}, "shares_of_the_highest_filled_state_percent": {"I 5p": 87, "Ag 4d": 11, "the rest": 1}, "shares_of_the_lowest_empty_state_percent": {"I 5p": 92, "Ag 4d": 1, "the rest": 7}}, "structure": {"cell": {"a": 4.486, "b": 7.81, "c": 11.791, "alpha": 79.81, "beta": 71.98, "gamma": 85}, "sites": [["Ag", "1a", 0, 0, 0], ["Ag", "1a", 0.1752, 0.8215, 0.5138], ["I", "1a", 0.127, 0.6956, 0.8912], ["I", "1a", 0.5178, -0.1193, 0.6655], ["I", "1a", 0.2597, 0.4726, 0.4743], ["I", "1a", 0.8764, 0.3377, 0.7101], ["I", "1a", 0.495, 0.2117, 0.9671], ["I", "1a", 0.7302, 0.5283, 0.1366], ["I", "1a", 0.8772, 0.8184, 0.2445], ["I", "1a", 1.0293, 1.097, 0.35]], "relaxed_in": "r²SCAN+rVV10", "starting_structure": "a calculated one from the Alexandria database"}, "ground_state": {"method": "r²SCAN+rVV10", "program": "our DFT code", "energy_above_hull_meV_per_atom": 16, "magnetic_order": "none"}, "notes_on_the_results": {"notes": ["The remaining notes are on the crystal's structure and ground state.", "The crystal's relaxation moved far from the starting structure."]}, "run_times": {"this_property": ["Our DFT code, r²SCAN+rVV10 single point with density of states (10 atoms, 72 k-points, 520-point k-mesh for the density of states): 3.4 min on 16 vCPUs (Intel Xeon)."]}}